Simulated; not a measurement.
{"formula": "FrAgCu2Cl4", "space_group": "I222", "property": "spin–orbit splittings at the band edges", "method": {"name": "r²SCAN with spin–orbit coupling", "program": "dft", "known_error": "In our tests on 11 semiconductors with no atom heavier than tellurium, r²SCAN's split-off energies were typically 5% under the measured ones (in Carrier and Wei, arXiv:cond-mat/0403409), while its gaps are usually too narrow, and its spin splittings have had only one test against measurement (Sakano et al., arXiv:1205.3005)."}, "notes": ["The bands, and so the gap, were made self-consistent with spin–orbit coupling, with no atom moved.", "Coordinates of k are in the reciprocal axes of the conventional cell.", "The remaining notes are on the crystal's structure and ground state.", "Nearly all the compounds of Fr from which the hull is built are copies of like elements' compounds, so a missing competing phase is likelier than usual.", "r²SCAN binds monovalent Cu in halides too weakly against divalent Cu and the metal, by 0.3 to 0.5 eV for each Cu atom in our tests against measurement. So it makes the real CuCl, CuBr and CuI unstable, and halides with less Cu too stable.", "r²SCAN+rVV10 puts Cu's and Ag's filled d levels too high, so such a compound's gap is typically 1 to 2 eV too narrow, and can close."], "values": {"r²SCAN_gap_without_the_coupling_eV": 2.42, "r²SCAN_gap_with_the_coupling_eV": 2.41, "valence_top_at": "near k = (0.02, 0, 1)", "conduction_bottom_at": "Γ", "valence_spin_splitting_meV": 1, "valence_spin_splitting_coefficient_α_eV_Å": "under 0.05", "conduction_spin_splitting_meV": 0, "conduction_spin_splitting_coefficient_α_eV_Å": "under 0.05"}, "structure": {"cell": {"a": 6.297, "b": 8.328, "c": 8.712}, "sites": [["Fr", "2a", 0, 0, 0], ["Ag", "2c", 0, 0, 0.5], ["Cu", "4j", 0, 0.5, 0.1493], ["Cl", "8k", 0.2493, 0.3306, 0.8264]], "relaxed_in": "r²SCAN+rVV10", "starting_structure": "a guess, made by putting other elements into another crystal's structure, with its cell estimated from like compounds, by learned potentials and a fit to DFT's volumes"}, "ground_state": {"method": "r²SCAN+rVV10", "program": "dft", "energy_above_hull_meV_per_atom": 61, "magnetic_order": "none"}, "notes_on_the_results": {"notes": ["Without the coupling, neither edge is a threefold level that lies clear of the other bands, so no split-off energy is given.", "Spins at the valence edge: the band's two branches lie 1.1 meV apart. The edge lies 0.021 Å⁻¹ from the zone-boundary point k = (0, 0, 1), where time reversal makes them meet, and under 1 meV higher than the band there. Near that point they have no splitting that is linear in k, or one with a coefficient under 0.05 eV Å. The fit gives about 0.025, which is too small to be resolved here.", "Spins at the conduction edge: the band's two branches lie within 1 meV of each other. Near Γ they have no splitting that is linear in k, or one with a coefficient under 0.05 eV Å. The fit gives about 0.006, which is too small to be resolved here."]}, "run_times": {"this_property": ["r²SCAN single point, 2 runs (8 atoms): 23 s (45 k-points) and 62 s (192 k-points) on 4 vCPUs (Intel Xeon).", "r²SCAN single point with band energies, 2 runs (8 atoms, 45 k-points): 22 s (bands at 8 k-points) and 54 s (bands at 51 k-points) on 4 vCPUs (Intel Xeon).", "r²SCAN+SOC single point with band energies (8 atoms, 45 k-points, with a search for the band edges over many further k-points): 78 s on 16 vCPUs (AMD EPYC).", "Together these used 32 vCPU-minutes."]}}